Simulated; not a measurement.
{"formula": "Rb3Nb(O2)4", "space_group": "I-42m", "property": "dielectric response", "method": {"name": "r²SCAN perturbation theory, at 0 K", "program": "dft", "known_error": "In our tests against measurements, in r²SCAN, electronic permittivities under 5, in transition metals' compounds, were typically 10% off (4 crystals), and static ones under 20 were 4% off (85, mostly measured at room temperature)."}, "notes": ["The indices and the reflectance, at normal incidence, hold well below the gap and above the vibrations, and the polarisability is by Clausius and Mossotti's relation. A single permittivity is a mean over directions, and the single index and the reflectance follow from the mean electronic permittivity. The principal indices are listed lowest first, and the birefringence is their spread.", "Tensors have x along a and y in the plane of a and b, and a Born tensor is that of the atom at its site's listed position, with a row for each direction of the field. An element's sites are numbered in the structure's order.", "The listed frequencies are harmonic, at Γ and transverse, with each degenerate set given once. Stability away from Γ wasn't calculated.", "The static permittivity is for a cell that keeps its shape, so it leaves out any part from a piezoelectric strain.", "The remaining notes are on the crystal's structure and ground state.", "In a wide-gap oxide of Ti, V, Nb, Ta, Mo or W, the gap in r²SCAN is typically 0 to 15% below the measured edge of absorption, by our tests."], "structure": {"cell": {"a": 7.1, "c": 7.961}, "sites": [["Rb", "2a", 0, 0, 0], ["Rb", "4d", 0, 0.5, 0.25], ["Nb", "2b", 0, 0, 0.5], ["O", "8i", 0.1353, 0.1353, 0.3149], ["O", "8i", 0.2045, 0.2045, 0.4795]], "relaxed_in": "r²SCAN", "starting_structure": "a calculated one from the Materials Project"}, "values": {"static_permittivity": 8.15, "electronic_permittivity": 2.67, "ionic_permittivity": 5.48, "refractive_index": 1.63, "principal_refractive_indices": [1.633, 1.634, 1.634], "birefringence": 0.001, "reflectance_below_the_gap": 0.058, "electronic_polarisability_Å3_per_formula_unit": 17.1, "static_permittivity_tensor": [[6.48, 0, 0], [0, 6.48, 0], [0, 0, 11.5]], "electronic_permittivity_tensor": [[2.67, 0, 0], [0, 2.67, 0], [0, 0, 2.67]], "born_charges_e": [{"site": "Rb1", "mean": 1.4, "tensor": [[1.32, 0, 0], [0, 1.32, 0], [0, 0, 1.56]]}, {"site": "Rb2", "mean": 1.28, "tensor": [[1.37, 0.09, 0], [-0.09, 1.37, 0], [0, 0, 1.1]]}, {"site": "Nb", "mean": 3.95, "tensor": [[4.34, 0, 0], [0, 4.34, 0], [0, 0, 3.18]]}, {"site": "O1", "mean": -0.98, "tensor": [[-0.81, -0.13, 0.45], [-0.13, -0.81, 0.45], [0.28, 0.28, -1.31]]}, {"site": "O2", "mean": -1.0, "tensor": [[-1.28, -0.58, -0.01], [-0.58, -1.28, -0.01], [0.12, 0.12, -0.43]]}], "infrared_active_frequencies_cm-1": [42, 66, 87, 105, 117, 141, 207, 259, 291, 405, 444, 533, 582, 884, 889], "permittivity_that_each_adds": [2.16, 0.02, 0.43, 0.61, 1.33, 0.12, 0.06, 0.05, 0.07, 0.22, 0.01, 0.25, 0.1, 0.02, 0.01], "other_optical_frequencies_cm-1": [65, 100, 203, 248, 263, 310, 512, 547, 910], "highest_polar_longitudinal_frequency_cm-1": 893}, "measured": ["The measured highest Raman-active phonon that isn't an LO mode is 838 cm⁻¹, by Raman scattering, on a powder (Haeuseler et al., Zeitschrift für Naturforschung, 1997).", "A measured frequency includes anharmonicity, which a harmonic one leaves out, and a mode that the measurement doesn't see can lie higher.", "Measured: highest zone-centre phonon 838 cm⁻¹ (powder, Raman)."], "ground_state": {"method": "r²SCAN", "program": "dft", "energy_above_hull_meV_per_atom": 79, "magnetic_order": "none"}, "notes_on_the_results": {"notes": ["Of the 5.48 that the ions add to the mean permittivity, 2.16 comes from the vibration at 42 cm⁻¹ (kinetic energy 74% Rb and 16% O), 1.33 from that at 117 cm⁻¹ (58% Rb, 29% O and 13% Nb) and 0.61 from that at 105 cm⁻¹ (72% Rb, 17% O and 11% Nb). The polar vibrations' mean frequency, weighted by what each adds and taken over inverse squares, is 62 cm⁻¹.", "The lowest optical vibration's kinetic energy is 74% Rb and 16% O, and the highest one's 100% O."]}, "run_times": {"this_property": ["r²SCAN DFPT Γ-point phonons, permittivity and Born charges with their ground state (12 atoms, 75 k-points, further k-points of its own for the field's response): 20 s on 16 vCPUs (AMD EPYC)."]}}